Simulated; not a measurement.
{"formula": "Ni(NO3)2·6H2O", "space_group": "P-1", "property": "Bader charges", "method": {"name": "r²SCAN+U+rVV10 (U = 2.4 eV on Ni), with Bader's analysis of the density", "program": "our DFT code", "known_error": "In our tests on over 100 crystals, our DFT code's and VASP's mean charges of an element differed by 0.01 e in the median, and by about 0.3 e at most, in perchlorates, where our DFT code's match a calculation with all the electrons."}, "notes": ["Sites are numbered by element in the order of the structure's list, and are given only where an element's atoms differ by 0.05 e or more.", "A Bader charge is not an oxidation state: in a salt it's usually smaller, and in an alloy it also counts how the atoms share the space.", "Our own script averages the atoms' charges, and gives any maximum of the density on a bond between two like atoms of a non-metal or metalloid to those atoms.", "The remaining notes are on the crystal's structure and ground state.", "In our tests on oxides of divalent Mn or Ni, the gap in r²SCAN with a U was mostly too narrow, by up to 1.8 eV.", "r²SCAN+U+rVV10 can choose the wrong magnetic order, or give one to a crystal that really has none."], "caution": "The crystal's structure or ground state is in some doubt; see the notes after the results.", "structure": {"cell": {"a": 5.652, "b": 7.597, "c": 11.163, "alpha": 107.13, "beta": 97.64, "gamma": 100.55}, "sites": [["N", "2i", 0.0634, 0.2617, 0.3882], ["N", "2i", 0.2859, 0.0543, 0.1277], ["H", "2i", 0.1126, 0.1517, 0.887], ["H", "2i", 0.1039, 0.8774, 0.3328], ["H", "2i", 0.0857, 0.719, 0.3957], ["H", "2i", 0.2431, 0.4007, 0.1328], ["H", "2i", 0.2731, 0.566, 0.9857], ["H", "2i", 0.1875, 0.5996, 0.1921], ["H", "2i", 0.325, 0.013, 0.621], ["H", "2i", 0.3406, 0.691, 0.8997], ["H", "2i", 0.299, 0.601, 0.6343], ["H", "2i", 0.3586, 0.0824, 0.8707], ["H", "2i", 0.3603, 0.1523, 0.5445], ["H", "2i", 0.4461, 0.4528, 0.3623], ["Ni", "2i", 0.338, 0.3546, 0.7667], ["O", "2i", 0.0358, 0.743, 0.3164], ["O", "2i", 0.1504, 0.7783, 0.5892], ["O", "2i", 0.1329, 0.413, 0.3686], ["O", "2i", 0.1452, 0.1611, 0.1223], ["O", "2i", 0.2043, 0.888, 0.1233], ["O", "2i", 0.2012, 0.1496, 0.3868], ["O", "2i", 0.2478, 0.5675, 0.8975], ["O", "2i", 0.2843, 0.1919, 0.8797], ["O", "2i", 0.2981, 0.5364, 0.1441], ["O", "2i", 0.3812, 0.5003, 0.6394], ["O", "2i", 0.4197, 0.1376, 0.6262], ["O", "2i", 0.4851, 0.8881, 0.8616]], "relaxed_in": "r²SCAN+U+rVV10 (U = 2.4 eV on Ni)", "starting_structure": "a measured one from the Crystallography Open Database"}, "values": {"mean_charges_e": {"N": 0.9, "H": 0.64, "Ni": 1.41, "O": -0.91}, "charges_of_unlike_sites_e": {"O1": -1.21, "O2": -0.61, "O3": -0.54, "O4": -0.55, "O5": -0.56, "O6": -0.59, "O7": -1.24, "O8": -1.26, "O9": -1.24, "O10": -1.25, "O11": -1.22, "O12": -0.61}, "mean_basin_volumes_Å3": {"N": 5.5, "H": 1.7, "Ni": 8.9, "O": 15.0}}, "ground_state": {"method": "r²SCAN+U+rVV10", "program": "our DFT code", "energy_above_hull_meV_per_atom": 0, "magnetic_order": "antiferromagnetic", "kind_of_order_is_decided_in_this_method": false}, "notes_on_the_results": {"notes": ["The remaining notes are on the crystal's structure and ground state.", "Its volume ends 8% smaller than in the measured structure from which it began. The calculation leaves out thermal and zero-point expansion.", "The magnetic order is undecided, since the lowest states are too close to rank with confidence."]}, "run_times": {"this_property": ["Our DFT code, r²SCAN+U+rVV10 single point with Bader charges (54 atoms, 105 k-points, spin-polarised): 4.3 min on 16 vCPUs (Intel Xeon)."]}}